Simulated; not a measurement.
{"formula": "Sc12Ni6P", "space_group": "Im-3", "property": "electric field gradients and quadrupole couplings", "method": {"name": "r²SCAN", "program": "our DFT code", "known_error": "In our tests on 74 crystals, 83 quadrupole couplings of various elements lay typically 10% from the measured ones, and within 25% four times in five, though small ones can be far off."}, "notes": ["The gradients are for atoms at rest. Vzz is the tensor's principal value of largest size. A coupling is the size of eQVzz/h, for the isotope's tabulated quadrupole moment Q (Stone, IAEA, INDC(NDS)-0833, 2021).", "The gradient at Ni is less sure than the known error says. In our repeats of gradients over 0.3 × 10²¹ V/m² that passed our other checks, our DFT code's and VASP's sizes differed by over a quarter at 17 of 48 sites of Ni and 12 of 44 of Ir, against 4% of all others."], "caution": "Some of these results are doubtful; see the notes after them.", "structure": {"cell": {"a": 8.913}, "sites": [["Sc", "24g", 0, 0.1872, 0.2975], ["Ni", "12e", 0.1339, 0, 0.5], ["P", "2a", 0, 0, 0]], "relaxed_in": "r²SCAN", "starting_structure": "a guess, made by putting other elements into a known structure and scaling its cell"}, "values": {"sites": {"Sc": {"Vzz_1e21_V_per_m2": -2.82, "asymmetry": 0.9, "Vzz_axis": "at 82° to its shortest bond (to Ni)", "isotope": "45Sc", "quadrupole_coupling_size_MHz": 15.0, "highest_NQR_line_MHz": 2.93}, "Ni": {"Vzz_1e21_V_per_m2": -8.97, "asymmetry": 0.85, "isotope": "61Ni", "quadrupole_coupling_size_MHz": 35.2, "highest_NQR_line_MHz": 19.6}, "P": {"Vzz_1e21_V_per_m2": 0.0}}}, "ground_state": {"method": "r²SCAN", "program": "our DFT code", "energy_above_hull_meV_per_atom": 70, "magnetic_order": "none"}, "notes_on_the_results": {"notes": ["At Ni, a coarser mesh of k-points may change the gradient by up to a quarter, or by 0.04 × 10²¹ V/m² where it is small.", "Where the asymmetry is near 1, Vzz's sign and axis say little."]}, "run_times": {"this_property": ["Our DFT code, r²SCAN single point with electric field gradients (19 atoms, 500 k-points): 16 s on 16 vCPUs (Intel Xeon).", "Our DFT code, r²SCAN single point with electric field gradients (19 atoms, 256 k-points): 20 s on 4 vCPUs (AMD EPYC).", "Together these used 5.6 vCPU-minutes."]}}